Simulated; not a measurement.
{"material": "HfO2 with Sr on 3.12% of the cation sites and compensating vacancies on 1.56% of the O sites, as a (111) film at +1% biaxial strain", "series": ["Fluorite oxides with 1 Sr on cation sites and 1 anion vacancy, in a cell of 32 formula units, as a (111) film at +1% strain: the host changes", "HfO2 with 1 Sr on cation sites and 1 anion vacancy, in a cell of 32 formula units, as a (111) film: the strain changes", "HfO2 with 1 X on cation sites and 1 anion vacancy, in a cell of 32 formula units, as a (111) film at +1% strain: the element X changes"], "method": "Plane-wave PAW DFT in our DFT code, with static nuclei, in a neutral periodic cell of 32 formula units, Hf31SrO63. Structures were searched with the learned potential PET-MAD, which also proposed the steps, and relaxed on r²SCAN+rVV10's forces at the k-point (¼, ¼, ¼). Values in r²SCAN, PBEsol and LDA are each relaxed again in that functional, on its own lattice, and HSE06's are single points on the r²SCAN+rVV10 structures. Energies, gaps and charges are taken on four k-points that include Γ, after a search for lower electronic states, which also tries spin in the main method, and in the others if the gap is narrow. A gap is between the last filled and the first empty level there, a defect's included. The smooth cutoff is centred at 570 eV, or 510 eV in HSE06. The film is a bulk cell with no surfaces, whose plane is held at this strain from the same composition's stress-free polar phase (positive is tensile). It can stretch and shear out of that plane. The polar phase's long axis is a, its polar and spacer layers alternate along b, and its polar axis is c. Space groups are those of the pure oxides. The starting state was tested for a plateau by relaxing its atoms further, towards 0.001 eV/Å, and then its cell if they moved, and any fall of over 0.5 meV per formula unit was kept. The reversed states and any minimum on a route weren't tested so. The cations are in one fixed quasi-random arrangement. Coordinations are Hoppe's effective ones, with their weighted bond lengths. The dopants' and vacancies' sites aren't searched again in the reversed state, so it can differ in energy. Uniform reversal is a climbing elastic band on which the rows of anions along c are held in step, as is the ions' net shift along a and b. The atoms are otherwise free. A barrier is its top over the starting state. That top wasn't tested for a second unstable direction, so a lower way may lie beside it. The polarisation is half the charge that a reversal moves along c, by Berry phases. Those phases, and the images' and the reversed state's energies, are at (¼, ¼, ¼). The steepest slope is the field along c at which the band's own path would run downhill throughout. Nothing is relaxed in a field, so it only estimates the intrinsic coercive field. Real films switch by nuclei and moving walls, at lower fields. The free path holds no atoms, and its barrier depends on the cell's size. It was searched with PET-MAD, on which its way between the saddles rests. The other methods have only the saddle that is highest in the main one.", "known_errors": ["The checks against measurements give mean differences, for r²SCAN+rVV10 unless another method is named. Our marks were set beforehand. A value's is in brackets, and changes between compositions or stresses have to be within 50% of their size, with 80% going the right way.", "The polarisation by the tetragonal route, against spontaneous ones inferred from Y-doped HfO2 films: 12% off on 3 values (mark 20%). This met our marks.", "That polarisation, against √3 times the remanent one of (111) HfO2 films with Ce, Y or Zr: 2.1 times as large on 5 values (mark 20%); the changes are 46% off; 2 of 2 go the right way. This missed our marks. A remanent value counts only the part of a film that is polar and switches.", "The steepest slope of a uniform reversal's energy against its polarisation, on the route where it's least, against the coercive fields along c of (111) HfO2 films with Ce, Y or Zr: 7.7 times as large on 5 values (mark 50%). This missed our marks. Films switch by nuclei and moving walls.", "Barriers have no measured values. Other dopants weren't checked, nor the effects of vacancies or strain.", "VASP's r²SCAN+rVV10 differs by 4% on 22 barriers (of 74 meV per formula unit on average).", "In undoped crystals, on 24 barriers (of 106 meV per formula unit on average), the differences from the RPA are 5% for r²SCAN+rVV10, 7% for r²SCAN, 5% for PBEsol, 9% for LDA and 12% for HSE06.", "The free path is searched twice, the second time harder, and the lower sound one is kept. ", "Our DFT code warns that the Berry phases' mesh is coarse, but 2×2×4 k-points changed 15 polarisations by 0.3% at most.", "Another quasi-random arrangement of the dopants changed 48 uniform barriers by 11% on average, and 37 meV per formula unit at most."], "starting_state": {"r²SCAN+rVV10": {"a_b_c_A": [5.266, 5.044, 5.083], "angles_deg": [90.7, 90.7, 90.6], "volume_per_cation_site_A3": 33.75, "by_element": {"Sr": {"coordination": 6.3, "bond_A": 2.442, "bader_charge_e": 1.59}, "Hf": {"coordination": 6.6, "bond_A": 2.133, "bader_charge_e": 2.73}, "O": {"coordination": 3.3, "bond_A": 2.135, "bader_charge_e": -1.37}}, "mean_anion_shifts_from_fluorite_A": {"tetragonal_along_a": 0.35, "polar_along_c": 0.272, "antipolar_along_c": 0.274}, "mean_stress_in_the_plane_GPa": 3.6}, "gap_eV": {"r²SCAN+rVV10": 4.16, "HSE06": 5.29}}, "uniform_reversal": {"by the tetragonal structure": {"motion": "The threefold oxygens go back through their fluorite sites, and the same layers end polar.", "barrier_meV_per_formula_unit": {"r²SCAN+rVV10": 62.1, "r²SCAN": 62.1, "PBEsol": 57.1, "LDA": 54.9, "HSE06": 60.1}, "polarisation_uC_per_cm2": {"r²SCAN+rVV10": 47.0, "r²SCAN": 45.2, "PBEsol": 47.5, "LDA": 49.9}, "steepest_slope_as_a_field_there_and_back_MV_per_cm": {"r²SCAN+rVV10": [16.3, 8.5], "r²SCAN": [16.3, 7.9], "PBEsol": [15.8, 8.5], "LDA": [15.4, 8.9]}, "reversed_state's_energy_meV_per_formula_unit": {"r²SCAN+rVV10": 25.4, "r²SCAN": 23.5, "PBEsol": 21.7, "LDA": 23.1}, "r²SCAN+rVV10": {"tetragonal_minimum": "a distorted one, in which only 52% of the Hf and Zr that could have eight bonds keep them", "polarisation_normal_to_the_film_uC_per_cm2": 27.0, "anions'_mean_travel_against_the_cations_A": 0.517, "effective_charge_of_an_anion_over_that_travel_e": -1.95, "images": {"charge_switched_uC_per_cm2": [0.0, 6.7, 14.0, 21.8, 30.2, 41.9, 49.9, 58.6, 66.1, 74.2, 81.5, 88.2, 94.0], "energy_meV_per_formula_unit": [0.0, 12.1, 36.5, 55.6, 61.9, 54.4, 48.3, 52.5, 55.9, 52.6, 43.6, 31.7, 25.4], "largest_force_left_eV_per_A": 0.07}}, "top": {"r²SCAN+rVV10": {"a_b_c_A": [5.202, 5.071, 5.086], "angles_deg": [90.4, 91.4, 91.1], "volume_per_cation_site_A3": 33.52, "by_element": {"Sr": {"coordination": 7.3, "bond_A": 2.488, "bader_charge_e": 1.6}, "Hf": {"coordination": 6.3, "bond_A": 2.125, "bader_charge_e": 2.73}, "O": {"coordination": 3.2, "bond_A": 2.128, "bader_charge_e": -1.37}}, "mean_anion_shifts_from_fluorite_A": {"tetragonal_along_a": 0.293, "polar_along_c": 0.099, "antipolar_along_c": 0.072}, "mean_stress_in_the_plane_GPa": 1.1}, "gap_eV": {"r²SCAN+rVV10": 4.63, "HSE06": 5.8}}}, "with the layers changing roles": {"motion": "The spacer layers turn polar as the polar ones turn into spacers. Halfway is the Pbcn structure, or the tetragonal one where the antipolar shift vanishes.", "barrier_meV_per_formula_unit": {"r²SCAN+rVV10": 84.3, "r²SCAN": 59.6, "PBEsol": 78.0, "LDA": 87.4, "HSE06": 52.6}, "HSE06_along_the_band": {"about": "The r²SCAN+rVV10 top is image 7, where the start is 0. HSE06 was run on each inner image whose r²SCAN+rVV10 energy over the start is positive and exceeds 80% of HSE06's at that top, and its highest counts as its top. Its own path wasn't relaxed.", "energy_by_image_meV_per_formula_unit": {"3": 40.0, "4": 46.1, "5": 46.7, "6": 47.0, "7": 50.0, "8": 52.6, "9": 49.2, "10": 36.5}}, "another_way": "In r²SCAN+rVV10 this band keeps an antipolar shift halfway, as the Pbcn structure does. A second band to the same state, begun by the tetragonal structure, has a barrier of 73.2 meV per formula unit. So this route's other values aren't for the lowest way to that state.", "polarisation_uC_per_cm2": {"r²SCAN+rVV10": 48.0, "r²SCAN": 45.7, "PBEsol": 48.2, "LDA": 50.8}, "steepest_slope_as_a_field_there_and_back_MV_per_cm": {"r²SCAN+rVV10": [14.7, 14.2], "r²SCAN": [12.1, 10.6], "PBEsol": [14.0, 12.9], "LDA": [14.8, 14.5]}, "reversed_state's_energy_meV_per_formula_unit": {"r²SCAN+rVV10": 17.0, "r²SCAN": 15.6, "PBEsol": 16.3, "LDA": 18.1}, "antipolar_shift_near_halfway_A": {"r²SCAN+rVV10": 0.3, "r²SCAN": 0.32, "PBEsol": 0.29, "LDA": 0.17}, "r²SCAN+rVV10": {"polarisation_normal_to_the_film_uC_per_cm2": 27.6, "anions'_mean_travel_against_the_cations_A": 0.528, "effective_charge_of_an_anion_over_that_travel_e": -1.94, "images": {"charge_switched_uC_per_cm2": [0.0, 7.7, 16.6, 25.8, 34.4, 41.9, 49.4, 56.9, 64.3, 71.9, 80.2, 88.3, 95.9], "energy_meV_per_formula_unit": [0.0, 12.2, 39.3, 62.2, 75.6, 81.3, 83.4, 84.4, 82.0, 71.4, 50.6, 27.4, 17.0], "largest_force_left_eV_per_A": 0.04}}, "top": {"r²SCAN+rVV10": {"a_b_c_A": [5.463, 5.006, 5.164], "angles_deg": [90.2, 87.7, 88.8], "volume_per_cation_site_A3": 35.27, "by_element": {"Sr": {"coordination": 5.9, "bond_A": 2.421, "bader_charge_e": 1.6}, "Hf": {"coordination": 5.8, "bond_A": 2.089, "bader_charge_e": 2.73}, "O": {"bond_A": 2.093, "bader_charge_e": -1.37}}, "mean_anion_shifts_from_fluorite_A": {"tetragonal_along_a": 0.45, "polar_along_c": -0.042, "antipolar_along_c": 0.29}, "mean_stress_in_the_plane_GPa": 0.5}, "gap_eV": {"r²SCAN+rVV10": 4.24, "HSE06": 5.38}}}, "across the cation planes": {"motion": "The threefold oxygens go on through a plane of cations, by the Pbcm structure. That moves charge the opposite way to the other two routes.", "barrier_meV_per_formula_unit": {"r²SCAN+rVV10": 165.4, "r²SCAN": 175.6, "PBEsol": 164.0, "LDA": 163.9, "HSE06": 190.6}, "polarisation_uC_per_cm2": {"r²SCAN+rVV10": 67.4, "r²SCAN": 68.7, "PBEsol": 67.1, "LDA": 66.7}, "steepest_slope_as_a_field_there_and_back_MV_per_cm": {"r²SCAN+rVV10": [19.9, 18.0], "r²SCAN": [20.2, 18.8], "PBEsol": [20.4, 18.5], "LDA": [21.5, 19.0]}, "reversed_state's_energy_meV_per_formula_unit": {"r²SCAN+rVV10": 0.1, "r²SCAN": -0.2, "PBEsol": -0.2, "LDA": 0.0}, "r²SCAN+rVV10": {"polarisation_normal_to_the_film_uC_per_cm2": 38.8, "anions'_mean_travel_against_the_cations_A": 0.708, "effective_charge_of_an_anion_over_that_travel_e": -2.04, "images": {"charge_switched_uC_per_cm2": [0.0, 7.0, 16.9, 30.0, 46.7, 66.2, 85.3, 102.8, 116.9, 127.5, 134.7], "energy_meV_per_formula_unit": [0.0, 9.4, 45.6, 98.4, 145.8, 164.8, 145.3, 96.5, 43.9, 9.7, 0.1], "largest_force_left_eV_per_A": 0.04}}, "top": {"r²SCAN+rVV10": {"a_b_c_A": [5.301, 4.987, 5.024], "angles_deg": [92.1, 91.0, 90.9], "volume_per_cation_site_A3": 33.17, "by_element": {"Sr": {"coordination": 6.5, "bond_A": 2.468, "bader_charge_e": 1.59}, "Hf": {"coordination": 6.1, "bond_A": 2.118, "bader_charge_e": 2.71}, "O": {"coordination": 3.1, "bond_A": 2.11, "bader_charge_e": -1.36}}, "mean_anion_shifts_from_fluorite_A": {"tetragonal_along_a": 0.351, "polar_along_c": 0.613, "antipolar_along_c": 0.61}, "mean_stress_in_the_plane_GPa": 4.0}, "gap_eV": {"r²SCAN+rVV10": 3.96, "HSE06": 5.05}}}}, "easiest_uniform_route": {"r²SCAN+rVV10": "by the tetragonal structure", "r²SCAN": "with the layers changing roles", "PBEsol": "by the tetragonal structure", "LDA": "by the tetragonal structure", "HSE06": "with the layers changing roles", "note": "r²SCAN+rVV10 counts the second band with the layers changing roles. The other methods have only the first bands."}, "lowest_free_path_found": {"search": "PET-MAD relaxed 14 paths, towards 3 reversed states. The one that was kept, by its r²SCAN+rVV10 top, began as the route by the tetragonal structure, taken as a moving front. It has 3 high summits in PET-MAD, of which r²SCAN+rVV10 refined 1. No path began from the second, lower band with the layers changing roles, which might have led to a lower one.", "barrier_meV_per_formula_unit": {"r²SCAN+rVV10": 52.1, "r²SCAN": 52.6, "PBEsol": 47.3, "LDA": 41.6, "HSE06": 50.5}, "r²SCAN+rVV10": {"barrier_eV_per_cell": 1.67, "barrier_over_the_lowest_uniform_one": 0.84, "rows_of_oxygen_at_the_top": {"under a fifth of the way": 0, "on their way": 8, "over four fifths of the way": 0}}, "top": {"r²SCAN+rVV10": {"a_b_c_A": [5.196, 5.073, 5.077], "angles_deg": [90.4, 91.6, 91.1], "volume_per_cation_site_A3": 33.44, "by_element": {"Sr": {"coordination": 7.6, "bond_A": 2.488, "bader_charge_e": 1.59}, "Hf": {"coordination": 6.5, "bond_A": 2.131, "bader_charge_e": 2.73}, "O": {"coordination": 3.3, "bond_A": 2.136, "bader_charge_e": -1.37}}, "mean_anion_shifts_from_fluorite_A": {"tetragonal_along_a": 0.276, "polar_along_c": 0.028, "antipolar_along_c": 0.005}, "mean_stress_in_the_plane_GPa": 1.4}, "gap_eV": {"r²SCAN+rVV10": 4.86, "HSE06": 6.03}}}, "changes": {"from": "HfO2 with Sr on 3.12% of the cation sites and compensating vacancies on 1.56% of the O sites, as a (111) film at 0% biaxial strain", "the barrier to uniform reversal by the tetragonal structure, in meV per formula unit": {"r²SCAN+rVV10": -5.5, "r²SCAN": -4.7, "PBEsol": -5.5, "LDA": -9.8, "HSE06": -3.6, "methods_agree_on_the_sign": "yes"}, "the barrier to uniform reversal with the layers changing roles, in meV per formula unit": {"r²SCAN+rVV10": -8.0, "r²SCAN": -10.1, "PBEsol": -6.0, "HSE06": -8.8, "methods_agree_on_the_sign": "yes among these, but there is no value in LDA", "note": "The other case's record lists a doubt on this."}, "the barrier to uniform reversal across the cation planes, in meV per formula unit": {"r²SCAN+rVV10": 3.7, "r²SCAN": 2.6, "PBEsol": 2.2, "LDA": 5.0, "HSE06": 3.1, "methods_agree_on_the_sign": "yes"}, "the barrier on the lowest free path found, in meV per formula unit": {"PBEsol": 0.6, "methods_agree_on_the_sign": "no", "note": "The two paths lead to different reversed states, by different routes, which the methods can rank differently."}, "the polarisation that reverses by the tetragonal structure, in μC/cm²": {"r²SCAN+rVV10": -2.3, "r²SCAN": -2.4, "PBEsol": -2.2, "LDA": -2.1, "methods_agree_on_the_sign": "yes"}, "the polarisation that reverses across the cation planes, in μC/cm²": {"r²SCAN+rVV10": 1.5, "r²SCAN": 1.6, "PBEsol": 1.4, "methods_agree_on_the_sign": "yes"}}, "r²SCAN+rVV10_structure_at_the_top_by_the_tetragonal_structure": {"cell_A": [[10.404, -0.004, -0.065], [-0.187, 10.141, -0.065], [-0.187, -0.004, 10.169]], "fractional_positions": {"Sr": "0.9846 0.9878 0.0084", "Hf": "0.0101 0.0120 0.5154; 0.9943 0.2405 0.2539; 0.9960 0.2539 0.7675; 0.0100 0.5052 0.0163; 0.0064 0.4995 0.5017; 0.9905 0.7556 0.2743; 0.0059 0.7390 0.7491; 0.2467 0.9960 0.2581; 0.2418 0.0014 0.7602; 0.2481 0.2400 0.0108; 0.2545 0.2470 0.5097; 0.2474 0.4992 0.2589; 0.2386 0.5002 0.7603; 0.2607 0.7451 0.0087; 0.2592 0.7484 0.5032; 0.4914 0.0080 0.0197; 0.5020 0.0061 0.5146; 0.4928 0.2552 0.2627; 0.4965 0.2560 0.7595; 0.5018 0.5023 0.0121; 0.5034 0.5040 0.5151; 0.5046 0.7449 0.2680; 0.4959 0.7431 0.7582; 0.7327 0.0076 0.2557; 0.7429 0.0136 0.7567; 0.7416 0.2482 0.0117; 0.7578 0.2423 0.5026; 0.7530 0.4897 0.2611; 0.7588 0.5006 0.7606; 0.7502 0.7415 0.0287; 0.7601 0.7469 0.5186", "O": "0.1432 0.1331 0.1520; 0.1001 0.1445 0.3971; 0.1487 0.1374 0.6417; 0.1079 0.1394 0.8854; 0.0927 0.3825 0.1554; 0.1612 0.3938 0.4086; 0.0885 0.3930 0.6526; 0.1575 0.3847 0.9049; 0.1596 0.6178 0.1241; 0.1072 0.6326 0.3825; 0.1472 0.6401 0.6340; 0.1045 0.6216 0.8789; 0.1085 0.8668 0.1694; 0.1633 0.8984 0.4164; 0.0869 0.8977 0.6615; 0.1579 0.8679 0.8926; 0.3887 0.1241 0.1449; 0.3530 0.1196 0.3946; 0.3963 0.1193 0.6443; 0.3482 0.1087 0.9002; 0.3462 0.3712 0.1476; 0.4057 0.3689 0.3999; 0.3425 0.3668 0.6524; 0.4072 0.3585 0.9032; 0.4046 0.6247 0.1394; 0.3576 0.6219 0.3854; 0.3942 0.6179 0.6358; 0.3557 0.6141 0.8877; 0.3509 0.8782 0.1365; 0.4090 0.8688 0.3923; 0.3426 0.8665 0.6466; 0.4245 0.8618 0.8979; 0.6303 0.1291 0.1295; 0.6003 0.1258 0.3782; 0.6427 0.1391 0.6264; 0.5957 0.1240 0.8800; 0.5972 0.3767 0.1423; 0.6536 0.3774 0.3924; 0.5938 0.3926 0.6517; 0.6554 0.3921 0.8960; 0.6496 0.6243 0.1579; 0.6049 0.6355 0.4064; 0.6500 0.6396 0.6551; 0.6014 0.6492 0.9094; 0.5961 0.8772 0.1461; 0.6632 0.8869 0.4102; 0.5897 0.8958 0.6675; 0.7415 0.9095 0.9275; 0.8687 0.1326 0.1426; 0.8549 0.1079 0.3895; 0.8947 0.1198 0.6375; 0.8455 0.1540 0.8737; 0.8484 0.3798 0.1299; 0.9042 0.3642 0.3865; 0.8399 0.3682 0.6368; 0.9078 0.4009 0.8768; 0.9031 0.6293 0.1332; 0.8520 0.6155 0.3869; 0.9001 0.6146 0.6308; 0.8580 0.6586 0.8816; 0.8430 0.8629 0.1801; 0.9195 0.8492 0.4372; 0.8418 0.8578 0.6851"}}, "run_times": ["tighter r²SCAN+rVV10 relaxations of the phases in our DFT code, 6 runs (95 atoms): 50 to 122 s each on 8 vCPUs (AMD EPYC, Intel Xeon).", "one route's r²SCAN+rVV10 relaxations and elastic bands in our DFT code, with starts and steps from PET-MAD, 5 runs (95 atoms): 608 to 2,616 s each on 8 vCPUs (AMD EPYC, Intel Xeon).", "a search for paths with PET-MAD, and its r²SCAN+rVV10 saddles in our DFT code, 2 runs (95 atoms): 1,409 to 1,702 s each on 16 vCPUs (AMD EPYC, Intel Xeon).", "r²SCAN+rVV10 single points in our DFT code, with a search for lower electronic states and Bader charges (95 atoms): 3,371 s on 8 vCPUs (Intel Xeon).", "the phases, bands and saddle relaxed again in r²SCAN, in our DFT code, with steps from PET-MAD (95 atoms): 2,576 s on 8 vCPUs (Intel Xeon).", "tighter r²SCAN relaxations of the phases in our DFT code (95 atoms): 295 s on 8 vCPUs (AMD EPYC).", "r²SCAN single points in our DFT code, with a search for lower electronic states (95 atoms): 2,682 s on 8 vCPUs (Intel Xeon).", "the phases, bands and saddle relaxed again in PBEsol, in our DFT code, with steps from PET-MAD (95 atoms): 1,616 s on 8 vCPUs (Intel Xeon).", "tighter PBEsol relaxations of the phases in our DFT code (95 atoms): 363 s on 8 vCPUs (Intel Xeon).", "PBEsol single points in our DFT code, with a search for lower electronic states (95 atoms): 186 s on 8 vCPUs (AMD EPYC).", "the phases, bands and saddle relaxed again in LDA, in our DFT code, with steps from PET-MAD (95 atoms): 2,503 s on 8 vCPUs (Intel Xeon).", "tighter LDA relaxations of the phases in our DFT code (95 atoms): 358 s on 8 vCPUs (Intel Xeon).", "LDA single points in our DFT code, with a search for lower electronic states (95 atoms): 180 s on 8 vCPUs (AMD EPYC).", "HSE06 single points in our DFT code, with a search for lower electronic states (95 atoms): 3,206 s on 16 vCPUs (AMD EPYC).", "r²SCAN+rVV10 single points in our DFT code, with a search for lower electronic states and Berry phases (95 atoms): 2,484 s on 8 vCPUs (AMD EPYC).", "r²SCAN single points in our DFT code, with a search for lower electronic states and Berry phases (95 atoms): 3,770 s on 8 vCPUs (Intel Xeon).", "PBEsol single points in our DFT code, with a search for lower electronic states and Berry phases (95 atoms): 543 s on 8 vCPUs (AMD EPYC).", "LDA single points in our DFT code, with a search for lower electronic states and Berry phases (95 atoms): 987 s on 8 vCPUs (Intel Xeon).", "r²SCAN+rVV10 single points in our DFT code, with a search for lower electronic states (95 atoms): 365 s on 8 vCPUs (AMD EPYC).", "HSE06 single points in our DFT code, with a search for lower electronic states (95 atoms): 82 s on one H100."]}